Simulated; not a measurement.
{"formula": "Y5AlSe4", "space_group": "I4/m", "property": "optical response and colour of a metal", "method": {"name": "r²SCAN", "program": "dft", "known_error": "In our tests on 21 metals, its reflectance near 633 nm missed the measured one by 4 percentage points in the median, but by 19 to 28 in copper, TiN and AuAl₂, and in an earlier test by 38 in VN."}, "notes": ["The spectrum is that of independent particles, without local fields or spin–orbit coupling. The free electrons' damping isn't calculated, but taken as 0.1 eV. The transitions between bands are smeared by 0.1 eV, and their lifetimes, which would smooth peaks and dips, are left out.", "A reflectance is a flat surface's at normal incidence, and the colour is that of its mirror reflection in daylight. They and ε are means over polarisations. The film is free-standing and has that mean ε, and the sunlight is AM1.5G. The sphere is far smaller than the wavelength, and a value for a range is a mean over photon energy.", "The lowest plasmon is taken as the first energy at which ε₁ rises through zero with an ε₂ under 2, or under 5 if that zero is sharp. The strongest peak of energy loss can lie far higher. Over 8 eV ε₁ often grazes zero, so the plasmon can be many eV wide, and another zero could have counted. Its energy hasn't been tested against measurement."], "values": {"unscreened_plasma_energy_of_free_electrons_eV": 3.66, "least_unscreened_plasma_energy_over_polarisations_eV": 3.42, "polarisation_of_plasmon_and_onset": "along c", "lowest_plasmon_eV": 15.32, "interband_onset_eV": null, "reflectance_percent": {"450 nm": 33, "550 nm": 34, "633 nm": 38, "650 nm": 39}, "permittivity_at_633_nm": {"ε1": 0.62, "ε2": 8.6}, "interband_ε2": {"0.5 eV": 33, "0.75 eV": 12, "1 eV": 9.6, "1.25 eV": 11, "1.5 eV": 11, "2 eV": 8.2, "3 eV": 6.9, "5 eV": 5.4}, "colour_CIELAB": {"L*": 66, "a*": 2, "b*": 2, "C*": 3}, "sunlight_absorbed_by_an_opaque_piece_percent": 56, "daylight_through_a_10_nm_film_percent": 48, "width_of_hyperbolic_range_eV": 0.0, "absorption_of_a_small_sphere_in_water_um2_per_um3": {"400 to 700 nm": 24, "700 to 1350 nm": 12}, "mean_interband_ε2_from_800_to_2500_nm": 13}, "structure": {"cell": {"a": 9.237, "c": 5.807}, "sites": [["Y", "2a", 0, 0, 0], ["Y", "8h", 0.2044, 0.4021, 0], ["Al", "2b", 0, 0, 0.5], ["Se", "8h", 0.0983, 0.6973, 0]], "relaxed_in": "r²SCAN", "starting_structure": "a calculated one from the Alexandria database"}, "ground_state": {"method": "r²SCAN", "program": "dft", "energy_above_hull_meV_per_atom": 3, "magnetic_order": "none"}, "notes_on_the_results": {"notes": ["The free electrons' plasma energy is 3.66 eV (3.4 across c and 4.1 along c). The plasmon is given for light polarised along c, where the crystal conducts best. That polarisation's ε₁ first rises through zero at 1.74 eV, but with an ε₂ of 9.2 that is too damped to count as a plasmon. The lowest zero that is sharp, or has little loss, is the plasmon at 15.32 eV.", "For light polarised along c, the ε₂ of the transitions between bands is already over 1 at 0.3 eV, the lowest energy that is looked at, so no onset is given. A clear window, in which it stays under 1 just above the plasmon, is looked for only where the plasmon lies under 5 eV.", "Between 0.5 and 5 eV, a small sphere of it in water absorbs with its most prominent peak at 3.32 eV, where its cross-section for each volume is 37 μm² per μm³ and ε is 0.89 + 5.5i for the polarisation that absorbs most. The sphere's plasmon needs ε₁ near −3.5 and a small ε₂.", "From 1.17 eV to 1.73 eV, ε₁ is negative for one polarisation and positive for another, and that is the widest of several such stretches. But to count as hyperbolic it has to be larger in size than ε₂ in both, and no such range is 0.05 eV wide. Within that stretch it comes nearest at 1.40 eV, where ε is 2.0 + 12i across c and −1.4 + 12i along c."]}, "run_times": {"this_property": ["r²SCAN single point with independent-particle optics (10 atoms, 256 k-points, 128-point k-mesh for the optics, 158 bands, k·p interpolation between the k-points): 1.9 min on 4 vCPUs (AMD EPYC)."]}}